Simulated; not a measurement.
{"formula": "BaLa4Cu4FeO13", "space_group": "P4/m", "property": "surface energy and work function", "of": {"face": "(1 0 0)", "termination": "half a plane of Ba, with CuO at 0.76 Å beneath it as cut"}, "method": {"name": "r²SCAN on a slab", "program": "dft", "known_error": "In our r²SCAN tests on four faces of Fe and Ni, work functions were 0.25 to 1.0 eV too low, and Fe's mean surface energy matched measurement; other magnets' are untested."}, "notes": ["The slab was started in the crystal's magnetic order, and no other was tried at the face.", "The surface stress is rough: in our test on one face of a metal, it went from 0.8 to 1.9 N/m with the mesh and the thickness.", "The moments are sizes, for each element's outermost atoms, however deep those lie. Each is within a sphere whose radius is about 0.4 of its atom's shortest bond, so a change in that bond at the face changes the value by that alone.", "The cut leaves half of one plane on each side, and a face that ends in a whole plane can have very different values.", "The cut breaks 17.8 Ba–O (2.95 to 3.04 Å), 5.9 Cu–O (1.87 Å) and 5.9 La–O (2.59 Å) bonds per nm², for the two new faces together.", "The slab's atoms weren't shaken in DFT, so any distortion that orders the orbitals at the face may have been missed. In our tests with a U on six faces whose ions have a choice of orbitals, shaking lowered two surface energies, by 12 and 23%.", "The slab is bare and stoichiometric. A learned potential (PET-OMat) chose its cut and starting positions, from which r²SCAN relaxed it. A reconstruction may have been missed, and no other thickness was tried.", "The remaining notes are on the crystal's structure and ground state.", "Without a U, r²SCAN can turn an insulating oxide or halide with moments into a metal.", "r²SCAN can give a metal moments that are too large, or that the real one lacks, and can choose the wrong order."], "caution": "Some of these results are doubtful; see the notes after them.", "structure": {"cell": {"a": 8.592, "c": 3.913}, "sites": [["Ba", "1a", 0, 0, 0], ["La", "4j", 0.2119, 0.3745, 0], ["Cu", "4k", 0.0888, 0.669, 0.5], ["Fe", "1d", 0.5, 0.5, 0.5], ["O", "1c", 0.5, 0.5, 0], ["O", "4j", 0.0883, 0.6578, 0], ["O", "4k", 0.1062, 0.234, 0.5], ["O", "4k", 0.2783, 0.558, 0.5]], "relaxed_in": "r²SCAN", "starting_structure": "a calculated one from the Open Quantum Materials Database", "slab": {"atoms": 92, "thickness_A": 17.2, "surface_cell": {"a": 7.83, "b": 9.44, "gamma": 114.5}}}, "values": {"surface_energy_J_per_m2": 1.09, "work_function_eV": 3.7, "tensile_surface_stress_averaged_over_directions_N_per_m": 2.1, "outer_atoms_move_out_from_slab_middle_A": {"Ba": -0.27}, "moment_within_spheres_of_topmost_atoms_μB": {"Fe": 3.51}, "their_moment_within_spheres_in_the_crystal_μB": {"Fe": 3.66}}, "ground_state": {"method": "r²SCAN", "program": "dft", "energy_above_hull_meV_per_atom": 0, "magnetic_order": "antiferromagnetic"}, "notes_on_the_results": {"notes": ["In r²SCAN+U (U = 2.5 eV on Fe) the crystal is a metal. Here it's relaxed and cut without the U, which our slabs keep only for closed shells, or for magnets with a clear gap. The slab's d or f electrons may still have settled in other orbitals than the crystal's, which isn't checked directly.", "The remaining notes are on the crystal's structure and ground state.", "The ground state's Fermi level lies about 0.3 eV below a gap of about 0.5 eV, with 2 holes between them for every 46 atoms."]}, "run_times": {"this_property": ["The learned potential PET-OMat, first guess at the structure, which DFT may not use (46 atoms): 14 s on 4 vCPUs (AMD EPYC).", "The learned potential PET-OMat, screening and relaxations of candidate slabs, 4 runs: from 2.6 min (at most 96 atoms, 1 face) to 4.2 min (at most 143 atoms, 4 faces) on 16 vCPUs (AMD EPYC), summing to 13 min.", "r²SCAN relaxation in a fixed cell (138 atoms, 10 k-points, spin-polarised, cell with vacuum, 12 steps): 11 min on 32 vCPUs (AMD EPYC).", "r²SCAN relaxation in a fixed cell, 3 runs (92 atoms, spin-polarised, cell with vacuum): from 7.5 min (20 k-points, 6 steps) to 10 min (15 k-points, 8 steps) on 16 vCPUs (AMD EPYC), summing to 28 min.", "r²SCAN single point (138 atoms, 21 k-points, spin-polarised, cell with vacuum): 8.3 min on 32 vCPUs (AMD EPYC).", "r²SCAN single point, 6 runs (spin-polarised): from 3.1 min (46 atoms, 336 k-points) to 14 min (92 atoms, 35 k-points, cell with vacuum) on 16 vCPUs (AMD EPYC), summing to 43 min.", "Together these used 33 vCPU-hours.", "These runs were for 4 cuts of its faces together."]}}